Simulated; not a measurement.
{"title": "On bare β-Ga₂O₃(010), Zn(CH₃)₂ converts the oxide: one Ga atom leaves with CH₃ ligands, and the rest of the reagent stays", "sort": "conversion", "process": "A model of a step in thermal atomic layer etching. Materials and reagents are varied systematically, so this pair needn't be a known or workable etch.", "surface": "bare β-Ga₂O₃(010). The reacting atom is one of the top Ga atoms, chosen for its low coordination. It starts with 3 O as neighbours.", "notation": "Each energy is that of its equation's right side less the left, so it's negative where energy is released. What isn't in square brackets is a gas.", "series": [{"series": "On oxides, Zn(CH₃)₂ converts the oxide: a metal atom leaves with CH₃ ligands, and the rest of the reagent stays", "what_changes": "the surface", "here": "bare β-Ga₂O₃(010)"}, {"series": "On bare β-Ga₂O₃(010), a reagent converts the oxide: one Ga atom leaves with CH₃ ligands, and the rest of the reagent stays", "what_changes": "the reagent", "here": "Zn(CH₃)₂"}], "method": {"slab": "The slab was cut from the bulk crystal, with 6 planes, of which the lowest 2 are held. Its back is bare and relaxed. For this record DFT relaxed all but the 40 held atoms of the slab's 120 (Ga₄₈O₇₂), in a periodic cell of 11.59 by 12.21 Å at 104° (1.37 nm²) that is 27.5 Å high.", "dft": "Plane-wave PAW DFT in our DFT code, with a cutoff of 570 eV (around which the plane waves fade out), the Γ point alone, Gaussian smearing of 0.02 eV and a dipole correction. Each gas is one molecule in a box, at the same cutoff. Structures were converged on r²SCAN+rVV10's own forces, to 0.03 eV/Å unless a doubt says otherwise, by our optimiser, in which a learned potential only chooses the next point. Each energy is then a single point with a search for lower electronic states, magnetic ones included. The values in HSE06-D3(BJ), rev-vdW-DF2, RPBE and ωB97M-V are such single points on r²SCAN+rVV10's structures, and not those methods' own minima or saddles. RPBE has no dispersion term, so can put a state that dispersion binds, as it does a large adsorbed molecule, far too high.", "search": "Each changed surface was searched with the potential PET-MAD-S 1.6, learned from r²SCAN without spin, with D3(BJ) added, in 624 relaxations from random starts, short hot dynamics, ligands placed anew and hops of anions. Only forms in which every ligand is whole and bonded to some metal atom or the new centre, and no other metal atom has moved by over 1.6 Å, were counted. Those counts include a deeper search, from new starts and with more moves of anions, for the surface with 2 Zn in place of its Ga atom, and 1 CH₃ adsorbed. Molecules' shapes and spins were searched with the learned potential OrbMol-v2. DFT relaxed the lowest one or few of each, and its own lowest is given. A lower form may exist."}, "known_errors": ["This sort of step hasn't been checked against measurements on surfaces.", "A search with twice the effort and another seed led DFT to a form of one of the changed surfaces over 0.1 eV lower in 11 of 46 repeated cases (by up to 1.33 eV). Those repeats were made without any deeper search. On halides, slabs with 1.5 to 2.1 times the atoms changed 12 cases' energies by 0.076 eV on average (2.1% of their mean size), and by at most 0.22. VASP, on the same structures and where it found the same total moments, changed 26 cases' energies by 0.035 eV on average (1.3% of their mean size), and by at most 0.18. A finer k-mesh changed 24 cases' energies by 0.007 eV on average (0.2% of their mean size), and by at most 0.08.", "With two or more ligands on the atom, one search alone can miss a far lower form. ", "Molecules and crystals passed our check of the changes between like cases, against measured or tabulated enthalpies, which include the vibrations that these energies lack. r²SCAN+rVV10's mean errors, with their shares of the enthalpies' mean size, were 0.17 eV (5%) for 19 sublimations of halides, 0.10 eV (9%) for 13 gaseous dimers and adducts, 0.31 eV (33%) for 9 gas reactions that each exchange two to four F for Cl (half of it from InF₃ alone) and 0.33 eV (35%) for 4 reactions that form gaseous acetylacetonates. In the first two groups its values mostly lie above the enthalpies. On r²SCAN+rVV10's structures the four shares were 4, 8, 50 and 52% in HSE06-D3(BJ); 11, 10, 39 and 46% in rev-vdW-DF2; 43, 42, 41 and 53% in RPBE; 4, 5, 35 and 24% in ωB97M-V.", "Energies are electronic ones, extrapolated to no smearing, with no zero-point, thermal or entropy terms and no spin–orbit coupling. They hold for this slab and coverage, and the slab's size wasn't varied for this case.", "These are differences between minima. No barrier was calculated, nor any decomposition of the ligands, and each gas is the one written molecule, though some would condense or form larger ones.", "A conversion counts from the free reagent and the bare surface, so it includes the binding of all that stays. The merely adsorbed reagent may lie far lower, so a negative value doesn't show that the oxide is etched."], "values": [{"quantity": "energy of the conversion", "definition": "[the starting surface] + 2 Zn(CH₃)₂ → [the surface with 2 Zn in place of its Ga atom, and 1 CH₃ adsorbed] + Ga(CH₃)₃", "eV": {"r²SCAN+rVV10": -2.77, "HSE06-D3(BJ)": -2.87, "rev-vdW-DF2": -2.18, "RPBE": -1.56, "ωB97M-V": -2.73}, "agreement": "The 4 methods with dispersion agree on the sign, and span 0.69 eV, or 25% of r²SCAN+rVV10's value. RPBE, without dispersion, has the same sign as r²SCAN+rVV10."}], "notes": ["In the converted surface, 1 of the surface's own O has changed site. That state's energy includes this, on which the methods can differ much."], "states": {"about": "All of these are r²SCAN+rVV10's, unless a key names another method. An atom's number is its place in the cell, and a bonded neighbour is any atom within about 1.3 times the sum of the covalent radii. A slab's gap and edges are those of the whole thin slab at its k-points, surface states and underside included, so they aren't the material's own. Where a molecule has no bound empty level, its LUMO is a state of its box. The dipole is the whole cell's, and is positive where its positive end is on top. Numbers differ from state to state. Positions are those of the reacting atom, its ligands and their bonded neighbours, or of the atoms around a vacancy, with the vacuum along +z.", "each": [{"state": "the starting surface", "formula": "Ga₄₈O₇₂", "bonded_neighbours_Å": {"Ga104": "O111 1.73, O116 1.79, O98 1.83"}, "bonds_that_tie_it_to_the_surface_Å": {"Ga104": [1.73, 1.79, 1.83]}, "bader_charges_e": {"Ga104": 1.85}, "gap_eV": {"r²SCAN+rVV10": 1.92, "HSE06-D3(BJ)": 3.11}, "band_edges_from_the_vacuum_eV": {"r²SCAN+rVV10": {"highest_filled": -6.41, "lowest_empty": -4.48}, "HSE06-D3(BJ)": {"highest_filled": -7.19, "lowest_empty": -4.08}}, "dipole_e_Å": 0.0, "positions_Å": "O98 4.44 11.78 12.22; Ga104 4.29 10.41 13.43; O111 2.68 9.92 13.80; O116 5.84 9.57 13.76"}, {"state": "Zn(CH₃)₂", "formula": "ZnC₂H₆", "bonded_neighbours_Å": {"Zn1": "C2 1.91, C6 1.91"}, "bader_charges_e": {"Zn1": 0.8, "C6": -0.37}}, {"state": "the surface with 2 Zn in place of its Ga atom, and 1 CH₃ adsorbed", "formula": "Ga₄₇Zn₂CH₃O₇₂", "other_starts_relaxed_by_dft_lie_higher_by_eV": [0.07, 0.1, 0.76, 0.87, 0.9, 0.97, 0.97], "bonded_neighbours_Å": {"Zn120": "O115 1.84, O110 1.90, O98 1.91", "Zn121": "O110 1.83, O114 1.90, O109 1.93"}, "bonds_that_tie_it_to_the_surface_Å": {"Zn120": [1.84, 1.9, 1.91], "Zn121": [1.83, 1.9, 1.93]}, "ligands'_bonds_to_metal_atoms_Å": ["CH₃: C122–Ga102 1.95"], "bader_charges_e": {"Zn120": 1.31, "Zn121": 1.29, "C122": -0.4, "sum over the ligands": -0.38}, "gap_eV": {"r²SCAN+rVV10": 1.84, "HSE06-D3(BJ)": 3.01}, "band_edges_from_the_vacuum_eV": {"r²SCAN+rVV10": {"highest_filled": -5.93, "lowest_empty": -4.09}, "HSE06-D3(BJ)": {"highest_filled": -6.71, "lowest_empty": -3.69}}, "dipole_e_Å": 0.33, "positions_Å": "O98 4.27 11.85 12.20; Ga102 6.89 12.85 13.96; O109 -0.15 11.48 14.86; O110 2.57 9.95 13.80; O114 -0.35 8.94 14.57; O115 5.88 9.48 13.79; Zn120 4.37 10.51 13.57; Zn121 1.15 10.06 14.94; C122 6.35 11.90 15.58; H123 5.26 11.75 15.61; H124 6.84 10.94 15.67; H125 6.59 12.55 16.43"}, {"state": "Ga(CH₃)₃", "formula": "GaC₃H₉", "bonded_neighbours_Å": {"Ga1": "C2 1.96, C10 1.96, C6 1.96"}, "bader_charges_e": {"Ga1": 1.31, "C2": -0.41, "C6": -0.41, "C10": -0.41}, "homo_lumo_gap_eV": {"r²SCAN+rVV10": 5.42, "HSE06-D3(BJ)": 6.16}, "positions_Å": "Ga1 8.74 8.61 8.42; C2 7.16 9.17 7.39; H3 6.91 10.22 7.52; H4 7.32 8.97 6.33; H5 6.30 8.57 7.69; C6 9.43 6.78 8.24; H7 9.49 6.30 9.21; H8 8.82 6.16 7.58; H9 10.44 6.81 7.84; C10 9.66 9.84 9.65; H11 10.71 9.93 9.37; H12 9.22 10.83 9.66; H13 9.63 9.44 10.66"}]}, "run_times": ["r²SCAN+rVV10 relaxation in our DFT code, with the learned potential PET-MAD choosing the steps, 9 runs (120 to 125 atoms): 58 to 275 s each on 16 vCPUs (AMD EPYC, Intel Xeon).", "r²SCAN+rVV10 single point in our DFT code, with a search for lower electronic states, 9 runs (120 to 125 atoms): 66 to 347 s each on 16 vCPUs (AMD EPYC, AMD EPYC 9R45, Intel Xeon).", "search for low forms with the learned potential PET-MAD and D3(BJ), 4 runs (122 to 125 atoms): 1,591 to 3,178 s each on 16 vCPUs (AMD EPYC, Intel Xeon).", "search for low forms with the learned potential PET-MAD and D3(BJ) (120 atoms): 2,287 s on 32 vCPUs (AMD EPYC).", "rev-vdW-DF2 single point in our DFT code, with a search for lower electronic states, 2 runs (120 to 125 atoms): 42 to 183 s each on 16 vCPUs (AMD EPYC, Intel Xeon).", "RPBE single point in our DFT code, with a search for lower electronic states, 2 runs (120 to 125 atoms): 30 to 80 s each on 16 vCPUs (AMD EPYC, Intel Xeon).", "HSE06-D3(BJ) single point in our DFT code, with a search for lower electronic states (120 atoms): 12 s on one H200.", "ωB97M-V single point in our DFT code, with a search for lower electronic states (120 atoms): 27 s on one H200.", "search for a molecule's low forms with the learned potential OrbMol-v2, 2 runs (9 to 13 atoms): 13 to 24 s each on 8 vCPUs (AMD EPYC, Intel Xeon).", "r²SCAN+rVV10 relaxation of a molecule in our DFT code, with the learned potential OrbMol-v2 choosing the steps, 2 runs (9 to 13 atoms): 18 to 20 s each on 16 vCPUs (AMD EPYC).", "r²SCAN+rVV10 single point of a molecule in our DFT code, with a search for lower electronic states, 2 runs (9 to 13 atoms): 43 to 48 s each on 8 vCPUs (AMD EPYC).", "rev-vdW-DF2 single point of a molecule in our DFT code, with a search for lower electronic states, 2 runs (9 to 13 atoms): 28 s each on 8 vCPUs (AMD EPYC).", "RPBE single point of a molecule in our DFT code, with a search for lower electronic states, 2 runs (9 to 13 atoms): 14 to 15 s each on 8 vCPUs (AMD EPYC).", "HSE06-D3(BJ) single point of a molecule in our DFT code, with a search for lower electronic states (9 atoms): 36 s on 8 vCPUs (AMD EPYC).", "a run of our DFT code that needed more memory (9 atoms): 50 s on 8 vCPUs (AMD EPYC).", "ωB97M-V single point of a molecule in our DFT code, with a search for lower electronic states, 2 runs (9 to 13 atoms): 18 to 19 s each on one H200.", "HSE06-D3(BJ) single point in our DFT code, with a search for lower electronic states (125 atoms): 18 s on one H100.", "ωB97M-V single point in our DFT code, with a search for lower electronic states (125 atoms): 38 s on one H100.", "HSE06-D3(BJ) single point of a molecule in our DFT code, with a search for lower electronic states (13 atoms): 14 s on one H200."]}